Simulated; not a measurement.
{"formula": "BiScS3", "space_group": "R3c", "property": "lattice thermal conductivity", "of": {"temperature_K": 600}, "method": {"name": "the phonons' Boltzmann equation with three-phonon, four-phonon and isotope scattering, and wave-like tunnelling between branches, on forces from r²SCAN", "program": "The DFT code, phono3py 4.13 and FourPhonon 1.3, with our own scripts for the force constants", "known_error": "In our tests near 300 K, some in PBEsol, crystals that were too anharmonic for this method or had imaginary modes came out at 0.3 to 4 times the measured value."}, "notes": ["The crystal is taken as perfectly ordered, and any mixing of its elements on one kind of site, as in a solid solution, would usually lower the conductivity, and greatly if their masses differ widely.", "Wavevectors q are in the reciprocal axes of the conventional cell.", "The vibrations are calculated without spin–orbit coupling, which can shift them with such heavy atoms.", "The remaining notes are on the crystal's structure and ground state.", "Without spin–orbit coupling, the gap in r²SCAN of a compound of Pb, Bi or Po can be far wider than the real one, as it is in PbTe and Bi₂Te₃.", "With spin–orbit coupling a gap in r²SCAN is usually too narrow, so it needn't be nearer the real one than the gap without."], "caution": "Some of these results are doubtful; see the notes after them.", "values": {"conductivity_W_per_m_K": null}, "structure": {"cell": {"a": 6.83, "c": 17.834}, "sites": [["Bi", "6a", 0, 0, 0], ["Sc", "6a", 0, 0, 0.1996], ["S", "18b", 0.0614, 0.3481, 0.2727]], "relaxed_in": "r²SCAN", "starting_structure": "a calculated one, made by putting other elements into a structure from the Materials Project or the Crystallography Open Database and relaxing it with the learned potential PET-OMat"}, "ground_state": {"method": "r²SCAN", "program": "dft", "energy_above_hull_meV_per_atom": 38, "magnetic_order": "none"}, "notes_on_the_results": {"notes": ["The conductivity isn't settled, since at 600 K the calculated widths of its phonons are on average 8.4% of their frequencies, and we trust this perturbation theory only up to 8%. The fitted force constants give no imaginary phonon.", "The solution itself came to 1.28 W/(m K), as a mean over directions. That and the figures below may be far off, and count as no values. In our tests, crystals that were too anharmonic mostly came out at 0.4 to 0.9 times their measured conductivities, but CuI at 4 times. The force constants were fitted to the forces in 142 randomly displaced supercells, with Born charges found by perturbation theory with r²SCAN.", "By direction, the solution came to 1.21 W/(m K) in the plane of a and b, and 1.41 along c.", "The heat capacity is 1.69 MJ/(m³ K). In displacements as large as classical thermal motion's, the cubic forces are 29% of the harmonic ones. The strongest bonds set that figure, which says little of a loosely held atom. Over all the modes, most of which carry little heat, the phonons' widths are on average 8.4% of their frequencies. Four-phonon collisions make 18% of the scattering of those that carry the heat.", "Half of the heat is carried by phonons below 32 cm⁻¹, and nine tenths below 160, in a spectrum that reaches 353. Half is carried by free paths of over 24 nm, in modes that hold 0.49% of the heat capacity. Half is carried by phonons that are faster than 1.9 km/s, and half by those that live longer than 9.5 ps. These medians follow whichever modes still carry the heat, so more scattering can raise them.", "By frequency, in steps of 25 cm⁻¹ from zero, the shares of the heat are 36, 38, 7, 0, 5, 3, 3, 2 and 3%, with 3% above 225. By branch, counted from the lowest at each wavevector, the first 6 carry 31, 22, 22, 1, 1 and 4%, and the other 24 together 19%.", "These are the 8 modes with the largest shares of the heat on this mesh of 1,089 wavevectors, each with its number of equivalent wavevectors, its frequency, speed and lifetime, and their joint share: branch 3 at q = (1/11, 0, 0), ×6, 23 cm⁻¹, 4.3 km/s, 20 ps, 6.7%; branch 1 at q = (1/11, 0, 1/3), ×6, 18 cm⁻¹, 2.1 km/s, 53 ps, 4.4%; branch 3 at q = (0, 0, 1/3), ×2, 26 cm⁻¹, 3.9 km/s, 32 ps, 4.3%; branch 1 at q = (1/11, 0, 0), ×6, 11 cm⁻¹, 2.1 km/s, 51 ps, 4.1%; branch 1 at q = (0, 1/11, 1/3), ×6, 18 cm⁻¹, 2.1 km/s, 43 ps, 3.6%; branch 2 at q = (1/11, 0, 0), ×6, 13 cm⁻¹, 2.5 km/s, 31 ps, 3.4%; branch 3 at q = (1/11, 0, 1/3), ×6, 35 cm⁻¹, 3.7 km/s, 9.8 ps, 2.6%; branch 2 at q = (0, 1/11, 1/3), ×6, 19 cm⁻¹, 2.2 km/s, 28 ps, 2.5%. The modes nearest Γ also stand for the longer waves that the mesh misses, so their shares, and those of the lowest frequencies, depend on the mesh. The four-phonon rates are sampled at random, so the lifetime and share of a mode that is scattered mostly that way can be far off.", "It would be 14% higher without four-phonon scattering, the same with one isotope of each element, and the same by relaxation times, which treat every collision as resisting the flow. Tunnelling between modes gives 35% of it, or 0.45 W/(m K), which is left out of the shares of the heat above. Our own correction for the longest sound waves, which phono3py's mesh samples poorly, gives 10% of the conductivity. In grains of 100 nm, whose walls scatter every phonon, it is 1.07 W/(m K), or 84% as much. Of the heat in those grains, tunnelling aside, half is carried below 38 cm⁻¹ and nine tenths below 181, and the lowest three branches carry 66%. With the bulk crystal's tunnelling, the conductivity within such a grain is 1.03 W/(m K) along a, 1.03 along b and 1.14 along c. Tunnelling isn't calculated again for the mean values without four-phonon scattering, with one isotope of each element and in grains, but is held at 0.45 W/(m K).", "By the fitted force constants, the lowest optical mode at Γ is 52 cm⁻¹, moving the atoms mostly perpendicular to c, with 83% of its kinetic energy on Bi; and the lowest mode of the waves that double the cell, at q = (0, 1/2, 1), is 40 cm⁻¹, moving the atoms mostly perpendicular to c, with 95% of its kinetic energy on Bi. Under 40 cm⁻¹ the fit can be off by tens of cm⁻¹, and can hide a weak instability.", "At 600 K its phonons are strongly damped. Heat then also shifts their frequencies, which is left out, and can change the value by a third or more.", "A separate calculation of its harmonic spectrum, by frozen waves, found no imaginary mode at its own wavevectors."]}, "run_times": {"this_property": ["Drawing of randomly displaced supercells: 2 s on 4 vCPUs (AMD EPYC).", "r²SCAN single point, 114 runs: from 9 s (40 atoms, 9 k-points) to 24 s (50 atoms, 12 k-points) on 16 vCPUs (AMD EPYC), summing to 28 min.", "r²SCAN single point, 32 runs (30 atoms): from 24 s (9 k-points) to 40 s (12 k-points) on 4 vCPUs (AMD EPYC), summing to 16 min.", "r²SCAN DFPT permittivity and Born charges with their ground state (10 atoms, 4×4×4 k-mesh, further k-points of its own for the field's response): 18 s on 16 vCPUs (AMD EPYC).", "phono3py and FourPhonon, phonon Boltzmann transport with three-phonon scattering and randomly sampled four-phonon processes, after a fit of force constants to given forces (10 atoms, 1,089 three-phonon q-points): 5.0 min on 16 vCPUs (Intel Xeon).", "Together these used 9.9 vCPU-hours."]}}